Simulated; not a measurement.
{"formula": "Y3Mg3Rh2Cu", "space_group": "P-62m", "property": "Bader charges", "method": {"name": "r²SCAN, with Bader's analysis of the density", "program": "our DFT code", "known_error": "In our tests on over 100 crystals, our DFT code's and VASP's mean charges of an element differed by 0.01 e in the median, and by about 0.3 e at most, in perchlorates, where our DFT code's match a calculation with all the electrons."}, "notes": ["A Bader charge is not an oxidation state: in a salt it's usually smaller, and in an alloy it also counts how the atoms share the space.", "Our own script averages the atoms' charges, and gives any maximum of the density on a bond between two like atoms of a non-metal or metalloid to those atoms.", "Electrons between the atoms, as in an electride, count as an atom's unless the density has a maximum there."], "values": {"mean_charges_e": {"Y": 1.54, "Mg": 1.33, "Rh": -2.83, "Cu": -2.96}, "mean_basin_volumes_Å3": {"Y": 16.9, "Mg": 8.0, "Rh": 36.9, "Cu": 37.8}}, "structure": {"cell": {"a": 7.372, "c": 3.961}, "sites": [["Y", "3f", 0.4166, 0, 0], ["Mg", "3g", 0.7553, 0, 0.5], ["Rh", "2d", "1/3", "2/3", 0.5], ["Cu", "1a", 0, 0, 0]], "relaxed_in": "r²SCAN", "starting_structure": "a calculated one from the Open Quantum Materials Database"}, "ground_state": {"method": "r²SCAN", "program": "our DFT code", "energy_above_hull_meV_per_atom": 4, "magnetic_order": "none"}, "run_times": {"this_property": ["Our DFT code, r²SCAN single point with Bader charges (9 atoms, 637 k-points): 31 s on 4 vCPUs (AMD EPYC)."]}}